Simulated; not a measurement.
{"formula": "Ca3Au4Ga4", "space_group": "Immm", "property": "Bader charges", "method": {"name": "r²SCAN, with Bader's analysis of the density", "program": "our DFT code", "known_error": "In our tests on over 100 crystals, our DFT code's and VASP's mean charges of an element differed by 0.01 e in the median, and by about 0.3 e at most, in perchlorates, where our DFT code's match a calculation with all the electrons."}, "notes": ["Sites are numbered by element in the order of the structure's list, and are given only where an element's atoms differ by 0.05 e or more.", "A Bader charge is not an oxidation state: in a salt it's usually smaller, and in an alloy it also counts how the atoms share the space.", "Our own script averages the atoms' charges, and gives any maximum of the density on a bond between two like atoms of a non-metal or metalloid to those atoms.", "Electrons between the atoms, as in an electride, count as an atom's unless the density has a maximum there.", "The values leave out spin–orbit coupling."], "caution": "The crystal's structure or ground state is in some doubt; see the notes after the results.", "values": {"mean_charges_e": {"Ca": 1.44, "Au": -1.07, "Ga": -0.01}, "charges_of_unlike_sites_e": {"Au1": -0.84, "Au2": -1.3, "Ga1": -0.31, "Ga2": 0.29}, "mean_basin_volumes_Å3": {"Ca": 14.3, "Au": 28.0, "Ga": 20.4}}, "structure": {"cell": {"a": 4.05, "b": 4.511, "c": 25.926}, "sites": [["Ca", "2a", 0, 0, 0], ["Ca", "4j", 0.5, 0, 0.3544], ["Au", "4i", 0, 0, 0.2559], ["Au", "4j", 0.5, 0, 0.0948], ["Ga", "4i", 0, 0, 0.4517], ["Ga", "4j", 0.5, 0, 0.1927]], "relaxed_in": "r²SCAN", "starting_structure": "a calculated one from the Alexandria database"}, "ground_state": {"method": "r²SCAN", "program": "our DFT code", "energy_above_hull_meV_per_atom": 45, "magnetic_order": "none"}, "notes_on_the_results": {"notes": ["The remaining notes are on the crystal's structure and ground state.", "Another structure of this formula, one from Alexandria in space group Immm too but with its atoms arranged differently, lies 43 meV per atom below the crystal."]}, "run_times": {"this_property": ["Our DFT code, r²SCAN single point with Bader charges (11 atoms, 400 k-points): 75 s on 4 vCPUs (Intel Xeon)."]}}